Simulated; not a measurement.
{"property": "core-level binding energies and their shifts (XPS)", "surface": "Si₀.₅Ge₀.₅(100), with OH on each dimer's Si and H on its Ge, on alternate sides of the row", "species": "InMe3 (trimethylindium), after a reaction on the surface. It is split into C2H6In (bonded to the surface's Ge and O) and CH3 (bonded to the surface's Si). Within the adsorbate 1 In–C bond opened. Within the slab 1 Ge–Si bond opened.", "structure_from": "r²SCAN+rVV10 in our DFT code relaxed it, after a search with a learned potential. That search was for the whole adsorbate and met this product on the way, so other products may lie lower, and the barrier to it wasn't calculated. In that functional it lies at -1.43 eV from the clean slab and the free adsorbate.", "series": ["Core levels of the products of the adsorption of the compounds MMe3 on Si₀.₅Ge₀.₅(100), with OH on each dimer's Si and H on its Ge, on alternate sides of the row, changing the central atom M", "Core levels of the products of the adsorption of InMe3 on the hydroxylated (100) faces of Si and Ge, changing the share of Ge", "Core levels of the products of the adsorption of InMe3 on Si₀.₅Ge₀.₅(100), changing how the surface is ended"], "slab": "The slab was cut from the bulk crystal, with 7 atomic layers and an H-capped back. The lowest 2 layers and their H are held. The best arrangements from annealing with the learned potential PET-MAD-S were at most 0.01 eV lower in DFT. Here its cell has 28 Si, 28 Ge, 33 H, 4 O, In and 3 C in all, on 1.22 nm², which makes 0.82 of the added species per nm². The alloy is one random arrangement, with each layer half Ge and every dimer Si–Ge, whereas Ge gathers at a real face.", "definition": "A binding energy is the energy that takes one electron out of that atom's core shell, with the other electrons relaxed and the nuclei held, as in the main line of an X-ray photoelectron spectrum (XPS). It counts from the clean face's vacuum level, with the substrate's own lines held where they are on the clean face, as spectra are aligned in practice. A measured spectrum counts from the sample's Fermi level, and so lies several eV lower, so it's the distances between the lines here, the substrate's included, that compare with one. A shift is this line less the other, so that a positive one is a higher binding energy. Its initial-state part is the change in the depth of the shell's Kohn–Sham level without a hole, and its final-state part is the rest, which is negative where the hole is better screened. Satellites, multiplets and vibrations are left out.", "method": "Plane-wave PAW DFT in VASP 6.6.1, in r²SCAN, HSE06 and PBEsol, all on that one structure, with a cutoff of 450 eV, real-space projectors, Gaussian smearing of 0.05 eV, a shifted 2×2 mesh, and the Coulomb kernel cut off across the vacuum. The PAW files are Si_GW, Ge_d, H, O, In_d and C. Each energy is the difference of two self-consistent total energies, with and without the hole (ΔSCF). The hole is spherical and has no spin, and the rest of the core is frozen. The runs have no spin. The electron leaves the slab. Our own classical correction turns the thin slab, with a hole in every cell, into a thick solid with one hole. It treats the hole as a charge in a layered dielectric (after Komsa and Pasquarello, Phys. Rev. Lett. 110, 095505, 2013), whose permittivity is the slab's own answer to a field in r²SCAN. With a hole the bands' fillings are held, with few or no empty bands, so VASP's warnings of too few bands and of their order are expected. The energy is minimised until a step gains under 3 meV, or for at most 16 steps (twice, if those still gain over 30), in PBEsol from the ground state's orbitals, and then in each other functional from the last one's. That aims at the state which grows out of the ground state, though where the hole pulls an empty level down, electrons can drift into it. Ge's 3d shell is in the valence, so a hole in its 3p shell stands in for one in 3d. HSE06 took one point of that mesh, plus r²SCAN's change from there to the whole mesh. Charges are Bader's, from critic2, and count the hole's own. They're only a rough guide to a shift, since a hole makes its atom's basin swell, and the border between two atoms of one element moves easily. So a species' gain of Bader electrons overstates what the hole draws from the slab, most of all where its atom is bonded to the surface. A bond here is a distance within about 0.4 Å of the sum of two covalent radii.", "scale": "The calculation gives only differences, so each functional is made to match one measured line of each element, which no shift depends on: In 3d5/2 at 443.9 eV from the Fermi level in indium (as given by the X-Ray Data Booklet), with HSE06 made to match r²SCAN on InMe3 gas instead; C 1s at 290.84 eV in CH4 gas (as given by Wang and Chong, 2025); Si 2p3/2 at 107.1 eV in SiH4 gas (our estimate from the 107.3 eV that Ozaki et al., 2016 give for Si 2p, which we take for the doublet's centre); Ge 3d5/2 at 36.85 eV in GeH4 gas (our estimate from the unresolved doublet's 36.9 eV in Perry and Jolly, 1973, on a later calibration); O 1s at 539.9 eV in H2O gas (as given by Ozaki et al., 2016). ", "known_errors": "Our lab check was on bare and ended faces of Si, Ge, diamond and SiC, small organic molecules on Si and Ge, and bare III–V faces. r²SCAN missed 31 measured shifts between two lines of one element in one sample by 0.12 eV on average, or 25% of their mean size (HSE06 by 0.12 eV and PBEsol by 0.14 eV), and by 0.6 at most, and had the right sign in 24 of the 25 of 0.2 eV or more. It missed 6 distances between lines of unlike elements by 0.17 eV on average, or 0.06% (HSE06 by 0.16 eV and PBEsol by 0.24 eV), and by 0.3 at most. In a change of those from one species or surface to another it missed by 0.23 eV, or 25% of the changes' mean size. That met our own marks. It had no case like this one, with such a species on this sort of substrate, so these values' errors may be larger. The scale of In is set in a metallic crystal, and carries over to other materials less well. On such scales r²SCAN's binding energies of gases were off from measurements by -0.1 to +0.1 eV for Sn, -1.2 to -0.3 eV for Ti, -1.1 to -0.3 eV for Cr, +0.3 to +0.4 eV for Fe and +0.2 to +0.9 eV for Co (at most 0.3%), and no other element was tested. A distance between such a line and another element's has that error too, and shifts between like compounds should be surer. On the molecules by which we chose the PAW files, r²SCAN's shifts differed on average from those of all-electron PySCF, whose whole core relaxes, by 0.04 eV for In (2%; 3 molecules; 0.08 eV in the final-state part alone), 0.05 eV for C (1%; 10 molecules; 0.03 eV in the final-state part alone), 0.18 eV for Si (7%; 6 molecules; 0.11 eV in the final-state part alone), 0.04 eV for Ge (1%; 5 molecules; 0.10 eV in the final-state part alone) and 0.03 eV for O (2%; 8 molecules; 0.05 eV in the final-state part alone). In tests on a few insulators and semiconductors, a line moved by 0.03 eV on average and 0.16 at most with the holes twice as far apart, at the same coverage (21 holes, in PBEsol); by 0.03 eV on average and 0.10 at most with a thicker slab (9 holes, in PBEsol); by 0.01 eV on average and 0.08 at most with a finer k-mesh (15 holes, in PBEsol); by 0.03 eV on average and 0.13 at most with a cutoff of 600 eV and exact projectors (9 holes, in r²SCAN). Between our thin slabs of one compound, the distance of the substrate's own lines from each other varies by up to about 0.4 eV (0.7 in SrTiO₃). No shift of a surface species from a free molecule was checked against measurements, and such a one also has the error of the face's vacuum level. The lines are for this coverage, and include the field of the species in the other cells. In three PBEsol tests outside metals, a quarter of the coverage moved a line by 0.14 to 0.37 eV, or 14 to 27% of the species' change to the vacuum level. A line also depends on its structure: bonds 0.02 Å shorter moved one molecule's Hf 4f by 0.22 eV.", "substrate": {"about": "Its own lines are of a hole on one atom near the clean slab's middle, which is only 6 Å under its outermost atoms, moved by their initial-state shifts to the mean of that element's atoms there.", "binding_energy_eV": {"Si 2p3/2": {"r²SCAN": 103.64, "HSE06": 103.74, "PBEsol": 103.76}, "Ge 3d5/2": {"r²SCAN": 33.32, "HSE06": 33.42, "PBEsol": 33.37}}, "standard_deviation_of_those_atoms'_levels_in_r²SCAN_eV": {"Si": 0.15, "Ge": 0.1}, "electronic_permittivity_in_the_slab's_middle_in_r²SCAN": 12.4, "change_of_the_vacuum_level_from_the_clean_face's_in_r²SCAN_eV": -0.22}, "lines": [{"line": "In 3d5/2", "atom": "In1", "which_is": "In in C2H6In, bonded to 2 C, and to O and Ge of the surface", "atoms_like_it_with_itself": 1, "bond_lengths_ang": {"C": [2.17, 2.18], "surface O": [2.43], "surface Ge": [2.67]}, "height_over_the_clean_face's_outermost_heavy_atom_ang": 1.0, "binding_energy_eV": {"r²SCAN": 448.82, "HSE06": 448.85, "PBEsol": 448.75}, "shifts": [{"from": "free InMe3's In bonded to 3 C", "eV": {"r²SCAN": -1.67, "HSE06": -1.65, "PBEsol": -1.76}, "initial-state_part_in_r²SCAN_eV": 0.41, "final-state_part_in_r²SCAN_eV": -2.08}], "in_r²SCAN": {"bader_charge_without_and_with_the_hole_e": [1.09, 1.29], "species'_gain_of_bader_electrons_with_the_hole": 0.53, "correction_for_the_hole's_images_already_included_eV": 2.78}}, {"line": "C 1s", "atom": "C2", "which_is": "C in CH3, bonded to 3 H, and to Si of the surface", "atoms_like_it_with_itself": 1, "bond_lengths_ang": {"H": [1.09, 1.09, 1.09], "surface Si": [1.86]}, "height_over_the_clean_face's_outermost_heavy_atom_ang": 0.1, "binding_energy_eV": {"r²SCAN": 288.33, "HSE06": 288.38, "PBEsol": 288.31}, "shifts": [{"from": "free InMe3's C bonded to 3 H and In", "eV": {"r²SCAN": -1.02, "HSE06": -1.01, "PBEsol": -1.16}, "initial-state_part_in_r²SCAN_eV": 0.47, "final-state_part_in_r²SCAN_eV": -1.49}], "in_r²SCAN": {"bader_charge_without_and_with_the_hole_e": [-0.73, -1.4], "species'_gain_of_bader_electrons_with_the_hole": 0.25, "correction_for_the_hole's_images_already_included_eV": 2.65}}, {"line": "C 1s", "atom": "C3", "which_is": "C in C2H6In, bonded to 3 H and In", "atoms_like_it_with_itself": 2, "bond_lengths_ang": {"H": [1.09, 1.09, 1.09], "In": [2.18]}, "height_over_the_clean_face's_outermost_heavy_atom_ang": 1.7, "binding_energy_eV": {"r²SCAN": 287.93, "HSE06": 287.97, "PBEsol": 288.01}, "shifts": [{"from": "free InMe3's C bonded to 3 H and In", "eV": {"r²SCAN": -1.42, "HSE06": -1.42, "PBEsol": -1.46}, "initial-state_part_in_r²SCAN_eV": 0.25, "final-state_part_in_r²SCAN_eV": -1.67}], "in_r²SCAN": {"bader_charge_without_and_with_the_hole_e": [-0.36, -1.19], "species'_gain_of_bader_electrons_with_the_hole": 0.31, "range_of_the_like_atoms'_initial-state_shifts_from_this_one_eV": [0.0, 0.11], "correction_for_the_hole's_images_already_included_eV": 2.94}}, {"line": "Si 2p3/2", "atom": "Si4", "which_is": "surface Si bonded to O, Si and Ge, and to C of the species", "atoms_like_it_with_itself": 1, "bond_lengths_ang": {"O": [1.66], "Si": [2.37], "Ge": [2.38], "species C": [1.86]}, "height_over_the_clean_face's_outermost_heavy_atom_ang": -1.4, "binding_energy_eV": {"r²SCAN": 104.62, "HSE06": 104.7, "PBEsol": 104.61}, "shifts": [{"from": "the substrate's own line", "eV": {"r²SCAN": 0.99, "HSE06": 0.96, "PBEsol": 0.84}, "initial-state_part_in_r²SCAN_eV": 0.33, "final-state_part_in_r²SCAN_eV": 0.66}], "in_r²SCAN": {"bader_charge_without_and_with_the_hole_e": [1.75, 0.76], "correction_for_the_hole's_images_already_included_eV": 2.43}}, {"line": "Ge 3d5/2", "atom": "Ge5", "which_is": "surface Ge bonded to H and 2 Ge, and to In of the species", "atoms_like_it_with_itself": 1, "bond_lengths_ang": {"H": [1.56], "Ge": [2.46, 2.49], "species In": [2.67]}, "height_over_the_clean_face's_outermost_heavy_atom_ang": -1.3, "binding_energy_eV": {"r²SCAN": 33.33, "HSE06": 33.44, "PBEsol": 33.39}, "shifts": [{"from": "the substrate's own line", "eV": {"r²SCAN": 0.01, "HSE06": 0.02, "PBEsol": 0.02}, "initial-state_part_in_r²SCAN_eV": -0.1, "final-state_part_in_r²SCAN_eV": 0.11}], "in_r²SCAN": {"bader_charge_without_and_with_the_hole_e": [0.08, -0.12], "correction_for_the_hole's_images_already_included_eV": 2.48}}, {"line": "O 1s", "atom": "O6", "which_is": "surface O bonded to H and Si, and to In of the species", "atoms_like_it_with_itself": 1, "bond_lengths_ang": {"H": [0.96], "Si": [1.71], "species In": [2.43]}, "height_over_the_clean_face's_outermost_heavy_atom_ang": 0.0, "binding_energy_eV": {"r²SCAN": 537.37, "HSE06": 537.32, "PBEsol": 537.27}, "in_r²SCAN": {"bader_charge_without_and_with_the_hole_e": [-1.47, -0.91], "correction_for_the_hole's_images_already_included_eV": 2.61}}], "agreement_of_the_functionals": {"shifts_whose_sign_they_agree_on": 4, "shifts_whose_sign_they_disagree_on": 0, "other_shifts_within_0.1_eV_of_zero_in_one_or_more": 1, "their_mean_span": "0.09 eV, or 9% of the shifts' mean size"}, "clean_face's_top_atoms'_binding_energies_in_r²SCAN_eV": ["O bonded to H and Si, 0.0 Å deep: 536.54", "Si bonded to O and 3 Ge, 1.5 Å deep: 104.56", "Ge bonded to H, 2 Ge and Si, 1.5 Å deep: 33.49", "Si bonded to O, Si and 2 Ge, 1.6 Å deep: 104.53", "Si bonded to O, 2 Si and Ge, 1.6 Å deep: 104.51", "Ge bonded to H, 2 Si and Ge, 1.6 Å deep: 33.48", "Ge bonded to H and 3 Si, 1.6 Å deep: 33.52", "Ge bonded to Si and 3 Ge, 2.7 Å deep: 33.27"], "structure": {"about": "In Å, with z along the outward normal. The atoms with lines are numbered, and the rest of the species and the slab's nearest atoms follow.", "cell_ang": [[11.067, 0.0, 0.0], [0.0, 11.067, 0.0], [0.0, 0.0, 25.0]], "atoms": ["In1 0.00 0.00 0.00", "C2 -3.43 1.36 -0.90", "C3 1.83 -0.97 0.69", "Si4 -4.12 2.13 -2.45", "Ge5 -0.87 -0.98 -2.33", "O6 1.20 1.84 -1.04", "H 2.52 -1.21 -0.11", "H 1.62 -1.87 1.26", "H 2.31 -0.25 1.36", "C -1.03 1.22 1.47", "H -0.45 1.19 2.39", "H -2.04 0.87 1.66", "H -1.08 2.26 1.12", "H -2.86 2.08 -0.32", "H -4.27 1.02 -0.29", "H -2.79 0.50 -1.10", "H 1.64 2.42 -0.42", "H 0.20 -2.09 -2.59", "O -5.26 3.24 -1.95", "Si 0.96 2.48 -2.62", "H -6.65 -1.01 -1.10", "H 1.29 -2.88 -0.79", "H -4.96 3.95 -1.38", "Si -2.59 3.32 -3.82", "Ge -5.36 0.57 -3.74", "Ge 0.13 0.64 -3.89", "Ge -2.64 -2.11 -3.66", "O 1.75 -3.70 -1.00", "H -1.12 4.57 -1.11", "Ge -6.27 -1.35 -2.55", "Ge -0.75 4.25 -2.58", "Ge 2.84 3.45 -3.73"]}, "run_times": ["the ground state of a slab in VASP, in PBEsol and then r²SCAN, with its answer to a field (97 atoms): 1,833 s on 16 vCPUs (Intel Xeon).", "the ground state of a slab in VASP, in PBEsol and then r²SCAN and then HSE06 (97 atoms): 1,950 s on 16 vCPUs (AMD EPYC).", "a core hole of a slab in VASP, in PBEsol and then r²SCAN, 6 runs (97 atoms): 474 to 648 s each on 16 vCPUs (AMD EPYC).", "a core hole of a slab in VASP, in PBEsol and then r²SCAN and then HSE06, 6 runs (97 atoms): 929 to 1,403 s each on 16 vCPUs (AMD EPYC)."]}